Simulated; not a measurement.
{"formula": "Ga2SbAs", "space_group": "P-4m2", "property": "dielectric response", "method": {"name": "r²SCAN perturbation theory for the field, and r²SCAN+rVV10 finite displacements for the vibrations, at 0 K", "program": "dft", "known_error": "In our tests against measurements, in r²SCAN, electronic permittivities of main-group and closed-shell compounds were typically 4% too high (65 crystals), and static ones under 20 were 4% off (85, mostly measured at room temperature)."}, "notes": ["In our tests on crystals that have gaps under 1.5 eV and no Pb or Bi, the electronic permittivity was up to 40% off.", "The indices and the reflectance, at normal incidence, hold well below the gap and above the vibrations, and the polarisability is by Clausius and Mossotti's relation. A single permittivity is a mean over directions, and the single index and the reflectance follow from the mean electronic permittivity. The principal indices are listed lowest first, and the birefringence is their spread.", "Tensors have x along a and y in the plane of a and b, and a Born tensor is that of the atom at its site's listed position, with a row for each direction of the field.", "The listed frequencies are harmonic, at Γ and transverse, with each degenerate set given once. Stability away from Γ wasn't calculated.", "The static permittivity is for a cell that keeps its shape, so it leaves out any part from a piezoelectric strain.", "The remaining notes are on the crystal's structure and ground state.", "The ground state's two gaps alone don't show whether spin–orbit coupling has inverted the bands.", "With spin–orbit coupling a gap in r²SCAN+rVV10 is usually too narrow, unless the bands are inverted, so it needn't be nearer the real one than the gap without."], "caution": "Some of these results are doubtful; see the notes after them.", "values": {"static_permittivity": 15.9, "electronic_permittivity": 14.2, "ionic_permittivity": 1.66, "refractive_index": 3.77, "principal_refractive_indices": [3.766, 3.766, 3.79], "birefringence": 0.024, "reflectance_below_the_gap": 0.338, "electronic_polarisability_Å3_per_formula_unit": 19.8, "static_permittivity_tensor": [[15.9, 0, 0], [0, 15.9, 0], [0, 0, 15.9]], "electronic_permittivity_tensor": [[14.2, 0, 0], [0, 14.2, 0], [0, 0, 14.4]], "born_charges_e": [{"site": "Ga", "mean": 1.96, "tensor": [[2.08, 0, 0], [0, 1.85, 0], [0, 0, 1.94]]}, {"site": "Sb", "mean": -1.7, "tensor": [[-1.47, 0, 0], [0, -1.47, 0], [0, 0, -2.15]]}, {"site": "As", "mean": -2.22, "tensor": [[-2.46, 0, 0], [0, -2.46, 0], [0, 0, -1.74]]}], "infrared_active_frequencies_cm-1": [66, 188, 226, 245, 248], "permittivity_that_each_adds": [0.03, 0.04, 0.0, 1.13, 0.47], "other_optical_frequencies_cm-1": [222], "highest_polar_longitudinal_frequency_cm-1": 260}, "structure": {"cell": {"a": 4.157, "c": 5.88}, "sites": [["Ga", "2g", 0, 0.5, 0.2672], ["Sb", "1a", 0, 0, 0], ["As", "1c", 0.5, 0.5, 0.5]], "relaxed_in": "r²SCAN+rVV10", "starting_structure": "an ordered model of a disordered alloy, made by putting other elements into a structure from the Materials Project or the Crystallography Open Database and relaxing it with the learned potential PET-OMat"}, "ground_state": {"method": "r²SCAN+rVV10", "program": "dft", "energy_above_hull_meV_per_atom": 35, "magnetic_order": "none"}, "notes_on_the_results": {"notes": ["The least direct gap is only 0.30 eV in r²SCAN, whose gaps are usually too narrow, so the electronic permittivity and the figures that follow from it may be too large. In our tests r²SCAN's ε∞ was 7% above measurement in GaAs, but 29% in Cu₂O, whose band edge has d states.", "Of the 1.66 that the ions add to the mean permittivity, 1.13 comes from the vibration at 245 cm⁻¹ (kinetic energy 54% Ga and 37% As) and 0.47 from that at 248 cm⁻¹ (54% Ga and 37% As). The polar vibrations' mean frequency, weighted by what each adds and taken over inverse squares, is 246 cm⁻¹. That leaves out those under 245 cm⁻¹, which together add only 0.07.", "The lowest optical vibration's kinetic energy is 50% Ga, 26% Sb and 24% As, and the highest one's 54% Ga and 37% As.", "Spin–orbit coupling more than halves the gap in r²SCAN+rVV10, so these values, which leave it out, may be far off.", "The remaining notes are on the crystal's structure and ground state.", "In r²SCAN+rVV10, a gap as narrow as this crystal's is often half the real one, or less."]}, "run_times": {"this_property": ["r²SCAN+rVV10 finite-difference Γ-point phonons with their ground state (4 atoms, 392 k-points): 18 s on 16 vCPUs (AMD EPYC).", "r²SCAN DFPT permittivity and Born charges with their ground state (4 atoms, 392 k-points, 4,400-point k-mesh for the density and further k-points of its own for the field's response): 1.7 min on 4 vCPUs (AMD EPYC).", "Together these used 12 vCPU-minutes."]}}